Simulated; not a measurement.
{"formula": "AgHgAsS3", "space_group": "Cc", "property": "spin–orbit splittings at the band edges", "method": {"name": "r²SCAN with spin–orbit coupling", "program": "dft", "known_error": "In our tests on 11 semiconductors with no atom heavier than tellurium, r²SCAN's split-off energies were typically 5% under the measured ones (in Carrier and Wei, arXiv:cond-mat/0403409), while its gaps are usually too narrow, and its spin splittings have had only one test against measurement (Sakano et al., arXiv:1205.3005)."}, "notes": ["The bands, and so the gap, were made self-consistent with spin–orbit coupling, with no atom moved.", "Coordinates of k are in the reciprocal axes of the conventional cell.", "The remaining notes are on the crystal's structure and ground state.", "r²SCAN puts Cu's and Ag's filled d levels too high, so such a compound's gap is typically 0.6 to 1.1 eV too narrow, and can close."], "structure": {"cell": {"a": 6.701, "b": 11.339, "c": 7.848, "beta": 114.13}, "sites": [["Ag", "4a", 0, 0.0195, 0], ["Hg", "4a", 0.0231, 0.3189, 0.5332], ["As", "4a", 0.0278, 0.3528, 0.0485], ["S", "4a", 0.3953, 0.375, 0.1936], ["S", "4a", 0.4268, 0.0093, 0.1742], ["S", "4a", 0.469, 0.2855, 0.7377]], "relaxed_in": "r²SCAN", "starting_structure": "a measured one from the Crystallography Open Database"}, "values": {"r²SCAN_gap_without_the_coupling_eV": 1.51, "r²SCAN_gap_with_the_coupling_eV": 1.5, "valence_top_at": "near k = (0.06, 1, 0.23)", "conduction_bottom_at": "Γ", "valence_spin_splitting_meV": 1, "conduction_spin_splitting_meV": 0, "conduction_spin_splitting_coefficient_α_eV_Å": 0.08}, "measured": ["Measured: band gap 1.9 eV (powder).", "Measured: optical gap 1.9 eV (at an unstated temperature)."], "ground_state": {"method": "r²SCAN", "program": "dft", "energy_above_hull_meV_per_atom": 4, "magnetic_order": "none"}, "notes_on_the_results": {"notes": ["Without the coupling, neither edge is a threefold level that lies clear of the other bands, so no split-off energy is given.", "Spins at the valence edge: the band's two branches lie 1.2 meV apart. The edge is a valley away from the k-points at which time reversal makes them meet, so it has no linear coefficient. Of such points the band comes nearest to the edge at Γ, 71 meV lower, near which its branches part by 2αk, with α of 0.16 eV Å roughly along [3 0 1], 0.08 along [0 1 0], and next to nothing at right angles to both.", "Spins at the conduction edge: the band's two branches lie within 1 meV of each other. Near Γ they part by 2αk, with a linear coefficient α of 0.08 eV Å along [0 1 0] and next to nothing across it. The spins keep mostly to one axis, roughly along [3 0 2]. Their component along it makes up 98% of their squared length, with each direction of k weighted by its splitting squared. Rashba's pattern makes up 62% of the spins' squared length, with the same weights."]}, "run_times": {"this_property": ["r²SCAN+SOC single point with band energies (12 atoms, 36 k-points, with a search for the band edges over many further k-points): 57 s on 16 vCPUs (AMD EPYC)."]}}